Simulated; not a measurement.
{"property": "core-level binding energies and their shifts (XPS)", "molecule": "CH4", "molecule_name": "methane", "structure_from": "One conformer of a single free molecule, which r²SCAN+rVV10 in our DFT code relaxed from the learned potential OrbMol's. Some such vapours are largely dimers, and some of these compounds may never have been made.", "series": ["Core levels of the hydrides of C, N, O and F, as free molecules, changing the element", "Core levels of the fluoromethanes, as free molecules, changing the number of F", "Core levels of CHx, as free molecules, changing the number of H", "Core levels of the straight alkanes, as free molecules, changing the chain's length", "Core levels of compounds of C, as free molecules, changing the ligands", "Core levels of the compounds MH4, as free molecules, changing the central atom M"], "definition": "A binding energy is the energy that takes one electron out of that atom's core shell, with the other electrons relaxed and the nuclei held, as in the main line of an X-ray photoelectron spectrum (XPS). It counts from the vacuum level. A shift is this line less the other, so that a positive one is a higher binding energy. Its initial-state part is the change in the depth of the shell's Kohn–Sham level without a hole, and its final-state part is the rest, which is negative where the hole is better screened. Satellites, multiplets and vibrations are left out.", "method": "Plane-wave PAW DFT in VASP 6.6.1, in r²SCAN, HSE06, RPBE and PBEsol, all on that one structure, with a cutoff of 450 eV, real-space projectors, Gaussian smearing of 0.05 eV and a cube 12 Å wide, with the Coulomb kernel cut off. The PAW files are C and H. Each energy is the difference of two self-consistent total energies, with and without the hole (ΔSCF). The hole is spherical and has no spin, and the rest of the core is frozen. The runs have no spin. The electron leaves the molecule. With a hole the bands' fillings are held, with few or no empty bands, so VASP's warnings of too few bands and of their order are expected. The energy is minimised until a step gains under 3 meV, or for at most 40 steps (twice, if those still gain over 30), in PBEsol from the ground state's orbitals, and then in each other functional from the last one's. That aims at the state which grows out of the ground state, though where the hole pulls an empty level down, electrons can drift into it. Charges are Bader's, from critic2, and count the hole's own. They're only a rough guide to a shift, since a hole makes its atom's basin swell, and the border between two atoms of one element moves easily.", "scale": "The calculation gives only differences, so each functional is made to match one measured line of each element, which no shift depends on: C 1s at 290.84 eV in CH4 gas (as given by Wang and Chong, 2025).", "known_errors": "Our lab check was on free molecules. r²SCAN missed 90 measured shifts between two gases or two atoms of one by 0.14 eV on average, or 7% of their mean size (HSE06 by 0.16 eV, RPBE by 0.21 eV and PBEsol by 0.17 eV), and by 0.8 at most, and had the right sign in 86 of the 86 of 0.2 eV or more. That met our own marks. On the molecules by which we chose the PAW files, r²SCAN's shifts differed on average from those of all-electron PySCF, whose whole core relaxes, by 0.05 eV for C (1%; 10 molecules; 0.03 eV in the final-state part alone). A line also depends on its structure: bonds 0.02 Å shorter moved one molecule's Hf 4f by 0.22 eV.", "second_code": "PySCF's runs here only serve as the reference for other gases' shifts.", "lines": [{"line": "C 1s", "atom": "C1", "which_is": "C bonded to 4 H", "atoms_like_it_with_itself": 1, "bond_lengths_ang": {"H": [1.09, 1.09, 1.09, 1.09]}, "binding_energy_eV": {"r²SCAN": 290.84, "HSE06": 290.84, "RPBE": 290.84, "PBEsol": 290.84}, "in_r²SCAN": {"bader_charge_without_and_with_the_hole_e": [-0.06, -1.16]}}], "structure": {"about": "In Å. The atoms with lines are numbered.", "atoms": ["C1 0.00 0.00 0.00", "H 1.07 0.18 -0.08", "H -0.39 -0.31 -0.97", "H -0.50 0.92 0.31", "H -0.19 -0.78 0.73"]}, "run_times": ["a molecule's ground state and core hole in PySCF, in r²SCAN (5 atoms): 7 s on 16 vCPUs (AMD EPYC).", "a molecule's ground state and core hole in PySCF, in CCSD(T) (5 atoms): 4 s on 16 vCPUs (AMD EPYC)."]}